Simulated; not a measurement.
{"fragment": "I", "formula": "I", "covered_by": "hfac*, 2 in the cell, or 1.3 a nm²", "abbreviations": {"hfac": "hexafluoroacetylacetonate, C5HO2F6"}, "face": "Ru(0001)", "about": "Part of a network of reactions for the thermal atomic layer deposition of Ru on itself. The slab was cut from the crystal at rev-vdW-DF2's lattice (a = 2.711, c = 4.276 Å), and is 6.4 Å thick, with its lowest 50% of atoms held. In rev-vdW-DF2's tests of this slab with Cl, CO and an adatom, a finer k-mesh than the energies' moved an energy of adsorption by up to 0.01 eV (0.5%), a wider cell (where the site was the same) by 0.01 eV (0.6%), and more held layers by 0.07 eV (3.3%), where the percentages are of those energies' mean size.", "method": "Plane-wave PAW DFT in our DFT code. rev-vdW-DF2 made the structures and vibrations, from starts that learned potentials proposed, and r²SCAN+rVV10, optB88-vdW and RPBE are single points on those structures. optB88-vdW is close kin to rev-vdW-DF2, so their agreement shows little. RPBE has no dispersion, so it binds large fragments too weakly, to the slab and to each other. A star marks what is adsorbed. Energies are electronic, with no zero-point energy unless they say so. PET-MAD ran with D3 dispersion. The slab is Ru100, with its lowest 50 atoms held, in a cell of 1.59 nm² by 25 Å, with a dipole correction. Its k-mesh is 2×2 shifted for structures and 3×3 shifted for energies, which are extrapolated from a Gaussian smearing of 0.2 eV. Each energy had a search for lower electronic states. rev-vdW-DF2's also tested for a magnet, and the other methods have spin only where it found one. In a bond or a structure the slab's atoms are marked (s) and the layer's (l), and z is from the slab's highest atom under the layer alone. Atoms count as bonded within 1.22 times the sum of their covalent radii plus 0.1 Å, and hollows of different stacking aren't told apart. Wavenumbers are with the slab held still, so by the reduced mass the stretch of a bond to one of its atoms is too low, by up to about half where that atom is much the lighter. The layer is held still too, so the stretch of a heavy atom's bond to one of its light atoms can be several times too low. The layer's copies are spectators, and whatever the equation names is added to them. Every structure has that same count, which stay whole on the slab but are arranged anew, and its energy is taken against the layer alone, as its own search arranged it, which needn't be the lowest way. What is added can squeeze the spectators into the rest of a small cell, which can cost more than on a wide face at this coverage. Only a metal atom that is added, bare or in a complex, may bond to spectators, and not if one of its ligands is their like. Any other bond to one counts as another species, and so as another step. Whether such a layer would form, or last at a process's temperature, isn't tested here.", "the_layer_alone_in_rev-vdW-DF2": {"copies_by_their_bonds": {"C to 1 Ru (×2); C to 2 Ru; O to 2 Ru (×2)": 2}}, "known_errors": ["Against 9 binding energies of H, O and small molecules on Ru, Rh and Ir, derived from measurements, the mean absolute error was 0.33 eV (29% of the mean size) in rev-vdW-DF2, 0.49 (43%) in r²SCAN+rVV10, 0.33 (29%) in optB88-vdW and 0.29 (25%) in RPBE. In rev-vdW-DF2, all of them were too strong. RPBE's error is mostly that of NH₃ and two alkanes, which it binds too weakly or not at all. In rev-vdW-DF2, 7 differences between them of over 0.2 eV (0.61 on average) were 25% off, and 100% had the right sign. So rev-vdW-DF2 missed our pass mark (0.2 eV and 25%, with differences under 50% off and 85% right in sign). Trends between faces are barely tested. No measured case had a halogen, a precursor or a large ligand, or was on Mo or a compound.", "That check is of clean faces. Among spectators only two values were checked, water's binding among O on Ru and CO's barrier to burning among O on Rh (with 0.44 of a layer, against the measured 0.5), and the mean absolute error was 0.18 eV (20% of the mean size) in rev-vdW-DF2, 0.33 (37%) in r²SCAN+rVV10, 0.18 (21%) in optB88-vdW and 0.27 (30%) in RPBE. These are too few for a pass.", "A lower arrangement may exist. A fragment that is no step's reactant has seldom had such a start.", "Of 161 random states and tops on covered faces, a search twice as long from another seed found one lower by over 0.1 eV for 29 (18%), by 1.12 eV at most, and only a higher one for 25. It found one for 1 of the 2 that had none.", "In 14 random cases with no spin in the narrower cells, VASP's r²SCAN+rVV10 gave the saddles' heights over their two ends within 0.008 eV of this program's on average (1.0% of their mean size), and 0.04 eV at worst."], "search": "The learned potential PET-MAD relaxed 73 starts, and then 32 changes to the lowest. Another learned potential relaxed the lowest again. DFT relaxed 4 of the proposed structures.", "reaction": "I(g) → I*", "its_energy_eV": {"covered": {"rev-vdW-DF2": -3.73, "r²SCAN+rVV10": -3.93, "optB88-vdW": -3.66, "RPBE": -2.98, "range": "0.95 eV, 27% of their mean size (0.27 eV without RPBE)", "signs": "agree"}, "clean": {"rev-vdW-DF2": -3.7, "r²SCAN+rVV10": -3.9, "optB88-vdW": -3.61, "RPBE": -2.98}}, "rise_from_the_clean_face_eV": {"rev-vdW-DF2": -0.03, "r²SCAN+rVV10": -0.02, "optB88-vdW": -0.05, "RPBE": -0.01, "range": "0.04 eV, of values near zero (0.03 eV without RPBE)", "signs": "too near zero to tell"}, "in_rev-vdW-DF2": {"bonded": "I to 3 Ru", "bonded_on_the_clean_face": "I to 3 Ru", "bonds_to_the_slab_Å": {"I1–Ru(s)": [2.71, 2.72, 2.72]}, "bader_charge_e": -0.09, "work_function_eV": {"the_layer_alone": 5.59, "with_it": 5.39}, "wavenumbers_cm-1": "68 70 133", "to_the_nearest_spectators_Å": ["I1–F(l) 3.91", "I1–F(l) 4.94"], "structure_Å": "I1 0.00 0.00 2.12; Ru(s) -1.38 -0.83 -0.08; Ru(s) 1.36 -0.81 -0.09; Ru(s) -0.01 1.57 -0.09; F(l) 3.88 -0.21 2.50; F(l) -1.69 4.61 2.64"}, "notes": ["Some of the clean face's values are from a cell of another width."], "run_times": ["a search for a fragment's layers with the learned potential PET-MAD (212 atoms): 6,185 s on 16 vCPUs (AMD EPYC).", "anneals by molecular dynamics, and relaxations with a learned potential, and not DFT (128 atoms): 89 s on one shared H100.", "relaxations with a learned potential, and not DFT, 2 runs (128 to 129 atoms): 1 to 2 s each on one shared H100.", "rev-vdW-DF2 relaxation of a slab in our DFT code, 8 runs (128 to 129 atoms): 179 to 399 s each on 16 vCPUs (AMD EPYC, Intel Xeon).", "a run of our DFT code that needed more memory, 2 runs (128 to 129 atoms): 363 to 2,624 s each on 16 vCPUs (AMD EPYC, Intel Xeon).", "rev-vdW-DF2 single point on a slab in our DFT code, with a search for lower electronic states, 2 runs (128 to 129 atoms): 447 to 915 s each on 32 vCPUs (AMD EPYC, Intel Xeon).", "a search for a fragment's poses with the learned potential PET-MAD (101 atoms): 86 s on 16 vCPUs (Intel Xeon).", "a search for a fragment's poses among spectators with the learned potential PET-MAD (129 atoms): 292 s on 16 vCPUs (Intel Xeon).", "rev-vdW-DF2 single point on a slab in our DFT code, with a search for lower electronic states, 2 runs (128 atoms): 69 to 893 s each on 16 vCPUs (AMD EPYC).", "r²SCAN+rVV10 single point on a slab in our DFT code, with a search for lower electronic states, 2 runs (128 to 129 atoms): 574 to 834 s each on 16 vCPUs (Intel Xeon).", "optB88-vdW single point on a slab in our DFT code, with a search for lower electronic states, 2 runs (128 to 129 atoms): 116 to 141 s each on 16 vCPUs (AMD EPYC).", "RPBE single point on a slab in our DFT code, with a search for lower electronic states, 2 runs (128 to 129 atoms): 119 to 151 s each on 16 vCPUs (AMD EPYC, Intel Xeon).", "rev-vdW-DF2 force constants of an adsorbate by finite differences in our DFT code (129 atoms): 374 s on 16 vCPUs (AMD EPYC)."]}